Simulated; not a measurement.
{"formula": "Y6AuSe5", "space_group": "C2/m", "property": "Bader charges", "method": {"name": "r²SCAN, with Bader's analysis of the density", "program": "our DFT code", "known_error": "In our tests on over 100 crystals, our DFT code's and VASP's mean charges of an element differed by 0.01 e in the median, and by about 0.3 e at most, in perchlorates, where our DFT code's match a calculation with all the electrons."}, "notes": ["A Bader charge is not an oxidation state: in a salt it's usually smaller, and in an alloy it also counts how the atoms share the space.", "Our own script averages the atoms' charges, and gives any maximum of the density on a bond between two like atoms of a non-metal or metalloid to those atoms.", "Electrons between the atoms, as in an electride, count as an atom's unless the density has a maximum there.", "The values leave out spin–orbit coupling."], "values": {"mean_charges_e": {"Y": 1.75, "Au": -2.58, "Se": -1.58}, "mean_basin_volumes_Å3": {"Y": 16.0, "Au": 37.5, "Se": 32.2}}, "structure": {"cell": {"a": 7.132, "b": 12.313, "c": 7.106, "beta": 109.36}, "sites": [["Y", "4i", 0.2434, 0, 0.7545], ["Y", "8j", 0.2435, 0.1627, 0.2431], ["Au", "2a", 0, 0, 0], ["Se", "2d", 0, 0.5, 0.5], ["Se", "4g", 0, 0.3344, 0], ["Se", "4h", 0, 0.1719, 0.5]], "relaxed_in": "r²SCAN", "starting_structure": "a calculated one from the Alexandria database"}, "ground_state": {"method": "r²SCAN", "program": "our DFT code", "energy_above_hull_meV_per_atom": 0, "magnetic_order": "none"}, "run_times": {"this_property": ["Our DFT code, r²SCAN single point with Bader charges (12 atoms, 288 k-points): 18 s on 16 vCPUs (AMD EPYC)."]}}